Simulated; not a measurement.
{"formula": "InNbSeS", "space_group": "P3m1", "property": "band gap", "method": {"name": "HSE06, without phonons or spin–orbit coupling, but for the values that name the coupling", "program": "dft", "known_error": "In our tests HSE06 closed several narrow gaps, of up to 0.3 eV, and an optical one of 0.75 eV. A zero can also be false where the real crystal has a lower symmetry."}, "notes": ["The calculation keeps the crystal's symmetry, so it could miss a gap that needs orbitals or charges to order, or atoms to pair."], "values": {"band_gap_eV": 0.0, "band_gap_with_spin_orbit_eV": 0.0}, "structure": {"cell": {"a": 3.385, "c": 9.011}, "sites": [["In", "1a", 0, 0, 0], ["Nb", "1b", "1/3", "2/3", 0.4773], ["Se", "1a", 0, 0, 0.6651], ["S", "1a", 0, 0, 0.3079]], "relaxed_in": "r²SCAN", "starting_structure": "a calculated one from the Open Quantum Materials Database"}, "ground_state": {"method": "r²SCAN", "program": "dft", "energy_above_hull_meV_per_atom": 27, "band_gap_eV": 0.0, "magnetic_order": "none"}, "notes_on_the_results": {"notes": ["When HSE06 is made self-consistent with spin–orbit coupling, there is still no gap."]}, "run_times": {"this_property": ["HSE06 single point with band energies (4 atoms, 192 k-points, bands at 7 k-points): 15 s on 16 vCPUs (AMD EPYC).", "HSE06 single point (4 atoms, 192 k-points): 11 s on 16 vCPUs (AMD EPYC).", "r²SCAN+SOC single point with band energies (4 atoms, 400 k-points, with a search for the band edges over many further k-points): 8 s on 16 vCPUs (AMD EPYC).", "HSE06+SOC single point with band energies (4 atoms, 192 k-points, bands at 3 k-points): 2.3 min on 16 vCPUs (AMD EPYC).", "Together these used 45 vCPU-minutes."]}}